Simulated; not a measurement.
{"formula": "Y2TaNbSi2", "space_group": "P-4m2", "property": "magnetic ground state among collinear orders", "method": {"name": "r²SCAN", "program": "dft", "known_error": "On metals with no moment on V to Ni or in an f shell in our tests, it told rightly whether a magnet has a net moment or is an antiferromagnet in 4 of 7, gave moments to 7 of 18 that have no magnetic order, and made weak magnets' moments several times too large. Its competing phases and elements may have used any of our builds. Put on one zero, their energies agreed within 0.13 meV per atom in nine of ten, but about one magnetic run in fifty ended in another state."}, "notes": ["The moments are spins alone, and a site's is that within a sphere whose radius is about 0.4 of its atom's shortest bond.", "The values with spin–orbit coupling rest on a further run, with no atom moved and the spins started along c. All the others leave it out.", "The polarisation is averaged over about 0.1 eV.", "r²SCAN can give a metal moments that are too large, or that the real one lacks, and can choose the wrong order."], "caution": "Some of these results are doubtful; see the notes after them.", "structure": {"cell": {"a": 3.992, "c": 7.827}, "sites": [["Y", "2g", 0, 0.5, 0.353], ["Ta", "1a", 0, 0, 0], ["Nb", "1b", 0.5, 0.5, 0], ["Si", "2g", 0, 0.5, 0.7647]], "relaxed_in": "r²SCAN", "starting_structure": "a calculated one from the Open Quantum Materials Database"}, "values": {"magnetic_order": "ferromagnetic", "kind_of_order_is_decided_in_this_method": true, "net_moment_μB_per_formula_unit": 1.32, "magnetisation_T": 0.12, "site_moments_μB": {"Y": 0.22, "Ta": 0.03, "Nb": 0.04}, "spin_polarisation_at_fermi_level_percent": 27, "with_spin_orbit": {"sizes_of_spin_moments_μB": {"Y": 0.21}, "net_spin_moment_μB_per_formula_unit": 1.26}, "without_it_on_the_same_k_points": {"sizes_of_spin_moments_μB": {"Y": 0.21}, "net_spin_moment_μB_per_formula_unit": 1.26}, "list_of_orders": [{"order": "parallel spins", "energy_meV_per_magnetic_atom": 0}, {"order": "spins opposed in all of the Y–Y pairs at 6.20 Å", "energy_meV_per_magnetic_atom": 4.9}, {"order": "no moments", "energy_meV_per_magnetic_atom": 96}]}, "ground_state": {"method": "r²SCAN", "program": "dft", "energy_above_hull_meV_per_atom": 0}, "notes_on_the_results": {"notes": ["By their coarse meshes of k-points, the list's energies can be several meV off.", "This is the lowest state found from eight collinear starts. The list's distances and energies, per Y, are from rougher runs with fewer k-points, on the structure relaxed from parallel spins. With the full k-points, and relaxed only where that promised a gain, the best other state lies 9.1 meV per Y higher."]}}